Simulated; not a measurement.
{"formula": "CdAl4Sb4S", "space_group": "R3m", "property": "dielectric response", "method": {"name": "r²SCAN perturbation theory for the field, and r²SCAN+rVV10 finite displacements for the vibrations, at 0 K", "program": "dft", "known_error": "In our tests against measurements, in r²SCAN, electronic permittivities of main-group and closed-shell compounds were typically 4% too high (65 crystals), and static ones under 20 were 4% off (85, mostly measured at room temperature)."}, "notes": ["In our tests on crystals that have gaps under 1.5 eV and no Pb or Bi, the electronic permittivity was up to 40% off.", "The indices and the reflectance, at normal incidence, hold well below the gap and above the vibrations, and the polarisability is by Clausius and Mossotti's relation. A single permittivity is a mean over directions, and the single index and the reflectance follow from the mean electronic permittivity. The principal indices are listed lowest first, and the birefringence is their spread.", "Tensors have x along a and y in the plane of a and b, and a Born tensor is that of the atom at its site's listed position, with a row for each direction of the field. An element's sites are numbered in the structure's order.", "The listed frequencies are harmonic, at Γ and transverse, with each degenerate set given once. Stability away from Γ wasn't calculated.", "The static permittivity is for a cell that keeps its shape, so it leaves out any part from a piezoelectric strain.", "The values leave out spin–orbit coupling.", "The remaining notes are on the crystal's structure and ground state.", "Without spin–orbit coupling, a narrow gap in r²SCAN+rVV10 of a compound of Sb, Te, Hg or Tl can be too wide as well as too narrow.", "With spin–orbit coupling a gap in r²SCAN+rVV10 is usually too narrow, so it needn't be nearer the real one than the gap without."], "caution": "Some of these results are doubtful; see the notes after them.", "values": {"static_permittivity": 11.3, "electronic_permittivity": 9.19, "ionic_permittivity": 2.13, "refractive_index": 3.03, "principal_refractive_indices": [3.025, 3.034, 3.034], "birefringence": 0.01, "reflectance_below_the_gap": 0.254, "electronic_polarisability_Å3_per_formula_unit": 49.5, "static_permittivity_tensor": [[11.3, 0, 0], [0, 11.3, 0], [0, 0, 11.3]], "electronic_permittivity_tensor": [[9.21, 0, 0], [0, 9.21, 0], [0, 0, 9.15]], "born_charges_e": [{"site": "Cd", "mean": 2.26, "tensor": [[2.09, 0, 0], [0, 2.09, 0], [0, 0, 2.61]]}, {"site": "Al1", "mean": 1.77, "tensor": [[1.82, 0, 0], [0, 1.82, 0], [0, 0, 1.67]]}, {"site": "Al2", "mean": 2.37, "tensor": [[2.14, 0, 0], [0, 2.14, 0], [0, 0, 2.83]]}, {"site": "Al3", "mean": 1.7, "tensor": [[1.81, 0, 0], [0, 1.81, 0], [0, 0, 1.46]]}, {"site": "Al4", "mean": 1.81, "tensor": [[1.83, 0, 0], [0, 1.83, 0], [0, 0, 1.77]]}, {"site": "Sb1", "mean": -1.77, "tensor": [[-1.8, 0, 0], [0, -1.8, 0], [0, 0, -1.69]]}, {"site": "Sb2", "mean": -1.74, "tensor": [[-1.81, 0, 0], [0, -1.81, 0], [0, 0, -1.61]]}, {"site": "Sb3", "mean": -1.9, "tensor": [[-1.97, 0, 0], [0, -1.97, 0], [0, 0, -1.74]]}, {"site": "Sb4", "mean": -1.67, "tensor": [[-1.83, 0, 0], [0, -1.83, 0], [0, 0, -1.36]]}, {"site": "S", "mean": -2.84, "tensor": [[-2.28, 0, 0], [0, -2.28, 0], [0, 0, -3.95]]}], "infrared_active_frequencies_cm-1": [33, 39, 48, 51, 83, 96, 141, 171, 196, 210, 314, 316, 320, 322, 323, 329, 331, 441], "permittivity_that_each_adds": [0.08, 0.01, 0.05, 0.02, 0.08, 0.0, 0.04, 0.06, 0.49, 0.1, 0.0, 0.0, 0.01, 0.23, 0.75, 0.02, 0.0, 0.19], "other_optical_frequencies_cm-1": [], "highest_polar_longitudinal_frequency_cm-1": 456}, "structure": {"cell": {"a": 4.325, "c": 52.529}, "sites": [["Cd", "3a", 0, 0, 0], ["Al", "3a", 0, 0, 0.1961], ["Al", "3a", 0, 0, 0.3936], ["Al", "3a", 0, 0, 0.5973], ["Al", "3a", 0, 0, 0.7948], ["Sb", "3a", 0, 0, 0.1452], ["Sb", "3a", 0, 0, 0.5465], ["Sb", "3a", 0, 0, 0.744], ["Sb", "3a", 0, 0, 0.9475], ["S", "3a", 0, 0, 0.3504]], "relaxed_in": "r²SCAN+rVV10", "starting_structure": "a calculated one, made by putting other elements into a structure from the Materials Project or the Crystallography Open Database and relaxing it with the learned potential PET-OMat"}, "ground_state": {"method": "r²SCAN+rVV10", "program": "dft", "energy_above_hull_meV_per_atom": 16, "magnetic_order": "none"}, "notes_on_the_results": {"notes": ["The least direct gap is only 0.99 eV in r²SCAN, whose gaps are usually too narrow, so the electronic permittivity and the figures that follow from it may be too large. In our tests r²SCAN's ε∞ was 7% above measurement in GaAs, but 29% in Cu₂O, whose band edge has d states.", "Of the 2.13 that the ions add to the mean permittivity, 0.75 comes from the vibration at 323 cm⁻¹ (kinetic energy 82% Al and 17% Sb), 0.49 from that at 196 cm⁻¹ (85% S and 14% Cd) and 0.23 from that at 322 cm⁻¹ (86% Al and 14% Sb). The polar vibrations' mean frequency, weighted by what each adds and taken over inverse squares, is 172 cm⁻¹. That leaves out those under 48 cm⁻¹, which together add only 0.09.", "The lowest optical vibration's kinetic energy is 53% Sb, 30% Cd and 12% Al, and the highest one's 61% Al and 39% S."]}, "run_times": {"this_property": ["r²SCAN+rVV10 finite-difference Γ-point phonons with their ground state (10 atoms, 100 k-points): 72 s on 16 vCPUs (AMD EPYC).", "r²SCAN DFPT permittivity and Born charges with their ground state (10 atoms, 100 k-points, 200-point k-mesh for the density and further k-points of its own for the field's response): 58 s on 16 vCPUs (AMD EPYC).", "Together these used 35 vCPU-minutes."]}}